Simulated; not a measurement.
{"formula": "CaAl", "space_group": "Cmcm", "property": "orbital make-up of the electronic states", "method": {"name": "r²SCAN, with Löwdin's projections of the states", "program": "our DFT code", "known_error": "In our tests on 61 crystals, our DFT code and VASP agreed within 0.05 eV on a centre and 1 point on a share nine times in ten, but another choice of orbitals often changes a share by 10 to 60% of itself, and typically moves a centre by 0.1 eV, or by 0.3 for an early metal's d and 0.7 for a metal's p."}, "notes": ["Our DFT code projects the states on free atoms' orbitals, made orthogonal by Löwdin's method, and our own script averages over energy, so counts and shares are approximate.", "A shell's centre is the mean energy of the middle 80% of its filled states, over all its element's atoms, and its marks are the means around their 10% and 90% points. Its count includes its share of the bonds, so a formally empty shell has one too.", "Energies are from the Fermi level, and states are counted down to −17 eV. A shell may have gaps between its marks, so its centre is a mean and needn't be a level. Weight in a distant band can pull a mark far out, and the centre too.", "Densities of states are of both spins, and are converged to about 5%, except beside narrow peaks and in dips. Those at the Fermi level are averaged over about 0.1 eV, so beside a steep edge they take in its tail.", "The rest of the states lies in shells that aren't named, such as most elements' outer s, or in no orbital, as between the atoms. Most metals' empty p shells aren't projected on, so their neighbours' counts and shares take in part of that weight.", "The empty d shell of Ca is projected on for the shares, and not for the counts.", "The d shell of Ca is wide enough to take in part of the neighbours' states, so its weight at the Fermi level can be too high."], "values": {"filled_shells": {"Al 3p": {"electrons_per_atom": 2.9, "centre_eV": -1.73, "lower_mark_eV": -4.6, "upper_mark_eV": -0.4}}, "states_at_the_fermi_level_per_eV_per_atom": 0.44, "mean_states_per_eV_per_atom_in_ranges_from_the_fermi_level": {"−1.5 to 0 eV": 0.63, "−0.3 to 0 eV": 0.46, "0 to 0.3 eV": 0.47, "0 to 1.5 eV": 0.67}, "shares_at_the_fermi_level_percent": {"Al 3p": 49, "Ca 3d": 41, "the rest": 10}, "states_at_the_fermi_level_per_eV_per_atom_of_its_element": {"Ca 3d": 0.36, "Al 3p": 0.44}}, "structure": {"cell": {"a": 4.072, "b": 11.924, "c": 4.527}, "sites": [["Ca", "4c", 0, 0.1503, 0.25], ["Al", "4c", 0, 0.4367, 0.25]], "relaxed_in": "r²SCAN", "starting_structure": "a calculated one, made by putting other elements into a structure from the Materials Project or the Crystallography Open Database and relaxing it with the learned potential PET-OMat"}, "ground_state": {"method": "r²SCAN", "program": "our DFT code", "energy_above_hull_meV_per_atom": 31, "magnetic_order": "none"}, "notes_on_the_results": {"notes": ["Within 1.5 eV of the Fermi level the density of states, per eV and atom and averaged over about 0.1 eV, is highest (0.91) at the upper end of that range. Within 1.5 eV of the Fermi level it is lowest (0.44) at the Fermi level.", "The remaining notes are on the crystal's structure and ground state.", "Another structure of this formula, one built by analogy with a form of EuAl, in space group Pmmn, lies 31 meV per atom below the crystal."]}, "run_times": {"this_property": ["Our DFT code, r²SCAN single point with density of states, 2 runs (4 atoms, 648 k-points, 4,335-point k-mesh for the density of states): 11 to 13 s each on 16 vCPUs (Intel Xeon).", "Of these, the runs added for the analysis of the shells (methods run: r²SCAN) used 3.5 vCPU-minutes.", "Of these, the runs added for the analysis of the Fermi level (methods run: r²SCAN) used 2.9 vCPU-minutes.", "A calculation may also rest on runs that weren't added for it."]}}